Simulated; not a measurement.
{"material": "HfS₂ on Bi₂Te₂S", "family": "stacked monolayers of unlike semiconductors", "design": {"first": "Bi2Te2S", "second": "HfS2"}, "what": "The band offsets of one monolayer on another. The barrier for an electron is the second sheet's conduction edge less the first's, and for a hole the first's valence edge less the second's. Where a sheet's two faces are of different elements, the one named last faces the other sheet. A polar sheet's free structure may be given either way up. No sheet's stability was tested. Structures are Cartesian, in Å.", "method": "The programs are VASP 6.6.1 (our patched build r9) and our DFT code, both without spin polarisation. Each free sheet is relaxed in r²SCAN+rVV10 in VASP, within its structure type, after a rough relaxation in PBEsol. Its band edges against the vacuum are from HSE06 in VASP, plus a shift by spin–orbit coupling. Its r²SCAN edges, which are given for comparison, are also VASP's, without the coupling. For Bi₂Te₂S, the spin–orbit shift is the difference between HSE06's bands with and without the coupling, in our DFT code. That sheet's bands are then interpolated onto a finer k-mesh, with the help of r²SCAN's bands with the coupling, also from our DFT code. For HfS₂, the spin–orbit shift is from r²SCAN in VASP. A slightly strained common cell gives the spacing, the binding and the dipole that joining makes, which is added to the offsets. The stack is relaxed in r²SCAN+rVV10 in VASP, with no dipole correction. Its binding and dipole are from single points in r²SCAN+rVV10 in our DFT code, with a dipole correction and without spin–orbit coupling. The common cell stands for a twisted or incommensurate stack, on which the spacing and binding depend. The sheets' mixing of states and screening of each other are left out, as are excitons, and an alloy is one ordered cell. The check against measurements used only VASP, with spin–orbit shifts from r²SCAN, so the steps in our DFT code are untested against measurement.", "check_against_measurements": {"summary": "No barrier for electrons was scored against a measurement in this family. Five between dichalcogenides of Mo, W or Pt were missed by 0.07 eV on average (Baranowski 2017, Li 2021, Catanzaro 2023, Zhao 2024, Zhang 2025). The one that was found for another sheet, from MoS₂ into BN, is converted from two measurements for holes that disagree (Xing 2020, Huberich 2026), and the calculation is 1.3 eV under their mean. The barrier for holes failed its check, mostly through doubtful measurements that it missed by up to 2.8 eV, as from WSe₂ into SnS₂ (Zribi 2019). It was 0.4 to 0.5 eV too small into BN from three dichalcogenides (Ulstrup 2019, Sushko 2020, Magorrian 2022), and 0.4 too large from MoSe₂ into PbI₂ (Xiao 2020). From WS₂ into GaS it is 0.97 eV, against 0.58 for stoichiometric GaS and 0.92 for a sulphur-poor film (Lu 2021). The least change below is a guess from those misses. No binding energy was checked.", "properties": {"barrier for electrons": {"bar": "unchecked", "least_change_taken_as_resolved": "0.6 eV"}}, "failed": {"barrier for holes": "an error in a change of 1.12 eV, against a bar of 0.35 and 1.07 for predicting no change, mostly through three doubtful measurements among nine"}}, "caution": "Some of these results are doubtful; see the notes after them.", "first": {"name": "Bi2Te2S", "formula": "Bi2Te2S", "structure_type": "five planes, like Bi₂Te₃", "edges_against_the_facing_vacuum_eV": {"r2SCAN": {"valence": -5.664, "conduction": -4.424}, "HSE06": {"valence": -5.842, "conduction": -4.404}, "HSE06_with_spin_orbit_shift": {"valence": -5.607, "conduction": -5.032}}, "edges_in_this_cell's_zone": ["0.12 Å⁻¹ from Γ", "Γ"], "gap_eV": 0.576, "least_direct_gap_eV": 0.724, "vacuum_rise_from_far_to_facing_side_eV": 0.0, "before_relaxing": {"symbols": ["Te", "Bi", "S", "Bi", "Te"], "cell": [[4.5, 0.0, 0.0], [-2.25, 3.897114, 0.0], [0.0, 0.0, 18.231097]], "positions": [[0.0, 0.0, 7.0], [0.0, 2.598076, 8.5], [2.25, 1.299038, 9.115549], [0.0, 0.0, 9.731097], [0.0, 2.598076, 11.231097]]}, "relaxed": {"symbols": ["Te", "Bi", "S", "Bi", "Te"], "cell": [[4.242655, 0.0, 0.0], [-2.121328, 3.674247, 0.0], [0.0, 0.0, 21.050007]], "positions": [[0.0, 0.0, 7.0], [0.0, 2.449498, 8.779352], [2.121328, 1.224749, 10.525004], [-0.0, 0.0, 12.270655], [0.0, 2.449498, 14.050007]]}}, "second": {"name": "HfS2", "formula": "HfS2", "structure_type": "octahedra, like CdI₂", "edges_against_the_facing_vacuum_eV": {"r2SCAN": {"valence": -6.692, "conduction": -5.065}, "HSE06": {"valence": -6.999, "conduction": -4.911}, "HSE06_with_spin_orbit_shift": {"valence": -6.925, "conduction": -4.918}}, "edges_in_this_cell's_zone": ["Γ", "M"], "gap_eV": 2.007, "least_direct_gap_eV": 2.883, "vacuum_rise_from_far_to_facing_side_eV": 0.0, "before_relaxing": {"symbols": ["S", "Hf", "S"], "cell": [[3.6465, 0.0, 0.0], [-1.82325, 3.157962, 0.0], [0.0, 0.0, 16.877623]], "positions": [[-0.0, 2.105308, 7.0], [0.0, 0.0, 8.438812], [1.82325, 1.052654, 9.877623]]}, "relaxed": {"symbols": ["S", "Hf", "S"], "cell": [[3.628752, 0.0, 0.0], [-1.814376, 3.142591, 0.0], [0.0, 0.0, 16.875097]], "positions": [[-0.0, 2.095061, 7.0], [-0.0, 0.0, 8.437548], [1.814376, 1.04753, 9.875097]]}}, "alignment": "type I, with both carriers lowest in Bi₂Te₂S", "barriers_from_first_into_second_eV": {"electron": 0.21, "hole": 1.221}, "stack": {"principal_strains": [[-0.0062, -0.0062], [0.0063, 0.0063]], "spacing_A": 3.517, "rigid_binding_meV_per_A2": 13.38, "rise_of_second_sheet_by_the_dipole_eV": 0.096, "before_relaxing": {"symbols": ["Te", "Bi", "S", "Bi", "Te", "Te", "Bi", "S", "Bi", "Te", "Te", "Bi", "S", "Bi", "Te", "S", "Hf", "S", "S", "Hf", "S", "S", "Hf", "S", "S", "Hf", "S"], "cell": [[7.30314, 0.0, 0.0], [-3.651569, 6.324705, 0.0], [0.0, 0.0, 27.417104]], "positions": [[1e-06, 4.21647, 7.0], [2.434381, 4.21647, 8.779352], [1.21719, 2.108234, 10.525004], [1e-06, 4.21647, 12.270655], [2.434381, 4.21647, 14.050007], [0.0, 0.0, 7.0], [2.43438, -0.0, 8.779352], [-2.43438, 4.21647, 10.525004], [0.0, 0.0, 12.270655], [2.43438, -0.0, 14.050007], [3.65157, 2.108235, 7.0], [-1.21719, 2.108235, 8.779352], [4.86876, -1e-06, 10.525004], [3.65157, 2.108235, 12.270655], [-1.21719, 2.108235, 14.050007], [0.310001, 2.278235, 20.417104], [-1.515785, 3.332353, 18.979556], [5.787355, 1.224118, 17.542007], [3.961571, 2.278235, 20.417104], [2.135785, 3.332353, 18.979556], [2.135785, 1.224118, 17.542007], [-1.515784, 5.440588, 20.417104], [0.31, 0.17, 18.979556], [3.96157, 4.38647, 17.542007], [2.135786, 5.440588, 20.417104], [3.96157, 0.17, 18.979556], [0.31, 4.38647, 17.542007]]}, "relaxed": {"symbols": ["Te", "Bi", "S", "Bi", "Te", "Te", "Bi", "S", "Bi", "Te", "Te", "Bi", "S", "Bi", "Te", "S", "Hf", "S", "S", "Hf", "S", "S", "Hf", "S", "S", "Hf", "S"], "cell": [[7.30314, 0.0, 0.0], [-3.651569, 6.324705, 0.0], [0.0, 0.0, 27.440331]], "positions": [[-5e-06, 4.216264, 7.0], [2.434742, 4.21673, 8.787493], [1.218139, 2.107222, 10.532513], [-0.000102, 4.216342, 12.277269], [2.431605, 4.216483, 14.068602], [-2.3e-05, -0.000145, 7.000248], [2.433731, 2.5e-05, 8.787463], [4.867571, 4.216037, 10.532941], [0.000344, -0.000681, 12.275774], [2.435067, -0.004447, 14.067356], [3.651544, 2.108041, 7.000289], [6.086157, 2.107333, 8.787491], [1.21736, 6.325575, 10.532749], [3.6514, 2.108592, 12.276391], [6.087947, 2.112217, 14.064452], [0.310068, 2.279095, 20.439584], [-1.515507, 3.332561, 19.012384], [5.785868, 1.221225, 17.588961], [3.961484, 2.278877, 20.43926], [2.135682, 3.332573, 19.012709], [2.13491, 1.227349, 17.584731], [-1.515289, 5.440895, 20.440331], [0.310305, 0.169809, 19.010931], [3.964153, 4.387535, 17.581764], [2.135754, 5.439779, 20.439926], [3.96166, 0.169471, 19.012016], [0.308994, 4.386998, 17.578113]]}}, "notes_on_the_results": {"warnings": ["One barrier is too near zero for this method to settle the type of alignment."]}, "run_times": ["HSE06 bands of a free sheet in our DFT code, on 12×12 k-points (5 atoms): 15 s on 16 vCPUs (AMD EPYC).", "HSE06 bands of a free sheet with spin–orbit coupling in our DFT code, on 12×12 k-points (5 atoms): 1,096 s on 16 vCPUs (Intel Xeon).", "r²SCAN bands of a free sheet with spin–orbit coupling in our DFT code, on 24×24 k-points (5 atoms): 25 s on 16 vCPUs (Intel Xeon).", "single point in r²SCAN+rVV10, in our DFT code, 3 runs (12 to 27 atoms): 18 to 33 s each on 8 vCPUs (AMD EPYC, Intel Xeon)."]}